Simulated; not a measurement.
{"formula": "CaZn4", "space_group": "I4/mmm", "property": "relaxed structure and formation energy", "method": {"name": "r²SCAN", "program": "dft", "known_error": "On alloys and other crystals with few anions or none in our tests, it missed measured formation enthalpies by 0.05 eV per atom and volumes by 1.5% on average. Its competing phases and elements may have used any of our builds. Put on one zero, their energies agreed within 0.13 meV per atom in nine of ten, but about one magnetic run in fifty ended in another state."}, "notes": ["A learned potential took the relaxation's first steps, and DFT finished it. No distortion of lower symmetry was looked for, except any that an order of spins or orbitals brings, so the crystal may be unstable against one.", "The hull is built from a list of measured and predicted phases of these elements, in the same method. Most of those were relaxed by a learned potential and then loosely by DFT, which in a few left the potential's cell as it was.", "The states at the Fermi level are averaged over about 0.1 eV.", "The formation energy is relative to fcc Ca and hcp Zn."], "values": {"formation_energy_eV_per_atom": -0.189, "energy_above_hull_meV_per_atom": 85, "cohesive_energy_eV_per_atom": 1.78, "band_gap_eV": 0.0, "states_at_fermi_level_per_eV_per_atom": 0.29, "unenhanced_sommerfeld_coefficient_mJ_per_K2_per_mol_of_atoms": 0.69, "density_g_per_cm3": 5.66, "volume_Å3_per_atom": 17.69, "magnetic_order": "none", "dimensions_of_bonding": 3, "is_polar": false, "nearest_neighbours_Å": {"Zn–Zn": 2.43, "Ca–Zn": 2.99}, "neighbours": {"Ca": "16 Zn (8 at 2.99 and 8 at 3.30 Å)", "Zn": "7 Zn (1 at 2.43, 2 at 2.62 and 4 at 2.91 Å) and 4 Ca (2 at 2.99 and 2 at 3.30 Å)"}, "lowest_mixture_of_other_formulas": [{"formula": "CaZn5", "space_group": "P6/mmm", "share_of_atoms": 0.8, "formation_energy_eV_per_atom": -0.263, "structure_is_from": "the Materials Project"}, {"formula": "CaZn2", "space_group": "Imma", "share_of_atoms": 0.2, "formation_energy_eV_per_atom": -0.318, "structure_is_from": "the Materials Project"}], "energy_above_that_mixture_meV_per_atom": 85}, "structure": {"cell": {"a": 6.14, "c": 4.693}, "sites": [["Ca", "2a", 0, 0, 0], ["Zn", "8j", 0.1983, 0.5, 0]], "relaxed_in": "r²SCAN", "before_relaxation": {"source": "a calculated one from the Alexandria database", "space_group": "I4/mmm", "cell": {"a": 6.227, "c": 4.805}, "sites": [["Ca", "2a", 0, 0, 0], ["Zn", "8j", 0.1991, 0.5, 0]]}}, "notes_on_the_results": {"notes": ["Another structure of this formula, one from Alexandria in space group I4/mmm too but with its atoms arranged differently, lies 59 meV per atom below the crystal. That structure has a formation energy of −0.248 eV per atom and 18.7 Å³ per atom, and is listed with 5 atoms in its primitive cell. On its own mesh of k-points, that structure's gap is zero in r²SCAN.", "No lower state came from starting with parallel spins.", "Its electrons could fill whole bands, but these overlap the next by at least 1.93 eV."]}, "run_times": {"relaxation_and_ground_state": ["The learned potential PET-MAD, first guess at the structure, which DFT may not use (5 atoms): 15 s on 4 vCPUs (AMD EPYC).", "r²SCAN single point, 5 runs (5 atoms): from 7 s (360 k-points, light settings) to 12 s (11×11×11 k-mesh) on 4 vCPUs (Intel Xeon), summing to 48 s.", "r²SCAN relaxation (5 atoms, 8×8×8 k-mesh, 5 steps): 14 s on 4 vCPUs (Intel Xeon).", "r²SCAN single point with band energies (5 atoms, 500 k-points, bands at 248 k-points): 15 s on 4 vCPUs (Intel Xeon).", "Together these used 6.1 vCPU-minutes."]}}